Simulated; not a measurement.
{"formula": "Li3BO3", "space_group": "P2_1/c", "property": "point defect", "of": {"defect": "O vacancy", "site": ["O", "4e", 0.4728, 0.1375, 0.4015]}, "method": {"name": "DD-RSH-CAM supercell at one k-point, with the atoms held where r²SCAN left them after a search in PBEsol, and corrected for its size", "program": "VASP 6.6.1, with our DFT code for the band gap and the permittivities, and pydefect 0.10.1 for the correction", "known_error": "Seven anion vacancies' levels were 0.2 eV from measured ones on average."}, "notes": ["The remaining notes are on the crystal's structure and ground state.", "The gap in r²SCAN is typically 20 to 30% too narrow, by our tests."], "caution": "Some of these results are doubtful; see the notes after them.", "values": {"host_band_gap_eV": 10.01, "stable_charges": [2, 1, 0, -1, -2], "transition_levels": [{"charges": "+2/+1", "above_valence_band_eV": 4.87, "below_conduction_band_eV": 5.14}, {"charges": "+1/0", "above_valence_band_eV": 5.39, "below_conduction_band_eV": 4.62}, {"charges": "0/-1", "above_valence_band_eV": 8.72, "below_conduction_band_eV": 1.29}, {"charges": "-1/-2", "above_valence_band_eV": 8.96, "below_conduction_band_eV": 1.05}]}, "structure": {"cell": {"a": 3.24, "b": 9.143, "c": 8.272, "beta": 101}, "sites": [["Li", "4e", 0.0087, 0.2324, 0.4826], ["Li", "4e", 0.2239, 0.0231, 0.8879], ["Li", "4e", 0.4076, 0.5729, 0.8671], ["B", "4e", 0.302, 0.1861, 0.2458], ["O", "4e", 0.1363, 0.1736, 0.7215], ["O", "4e", 0.2725, 0.0935, 0.1118], ["O", "4e", 0.4728, 0.1375, 0.4015]], "relaxed_in": "r²SCAN", "starting_structure": "a measured one from the Crystallography Open Database"}, "ground_state": {"method": "r²SCAN", "program": "our DFT code", "energy_above_hull_meV_per_atom": 0, "magnetic_order": "none"}, "notes_on_the_results": {"notes": ["Charges from +2 to −2 were calculated, in a supercell of 112 atoms whose images lie 9.5 Å apart. There, at one mean-value k-point, away from Γ, VASP relaxed eleven defect structures with PBEsol, and then, with r²SCAN, the best at each charge that the defect held. A relaxation stops, often at its first step in the second functional, once it is predicted to gain under 4 meV more in the first or 8 meV in the second, and that gain is counted. One that runs out of steps may have up to 50 meV left. The size correction (after Kumagai and Oba) uses a static permittivity of 5.3 to 8.5 by axis. Of three sites it is on the one that is lowest at a charge of +2, by 0.03 and 0.28 eV in PBEsol. Its other charges were started only there, and on another site its levels may differ.", "VASP then ran DD-RSH-CAM on five of the defect's structures and on the perfect cell, with the atoms held. Those are the states that were stable in r²SCAN or might become so, and the hybrid hasn't tested any other charge. The valence-band top is the perfect cell's highest level, moved by r²SCAN's step from its k-point to the true top, and the gap of 10.0 eV is DD-RSH-CAM's by our DFT code. DD-RSH-CAM's share of exact exchange falls from 100% at short range to 39% at long range, which is the inverse of the crystal's electronic permittivity, and is half way between at 0.3 Å.", "As the Fermi level rises through the gap, the defect's charge goes from +2 to +1, then 0, then −1, then −2. (+2/+1) lies 4.87 eV above the valence-band top and 5.14 eV below the conduction-band bottom. (+1/0) lies 5.39 eV above the valence-band top and 4.62 eV below the conduction-band bottom. (0/−1) lies 8.72 eV above the valence-band top and 1.29 eV below the conduction-band bottom. (−1/−2) lies 8.96 eV above the valence-band top and 1.05 eV below the conduction-band bottom.", "Counting from the valence-band top, the study from r²SCAN's energies, in HSE06's gap of 7.3 eV, has (+2/+1) at 2.77 eV; (+1/0) at 3.42 eV; (0/−1) at 6.62 eV; (−1/−2) at 6.92 eV. That puts (+2/+1) 4.50 eV, (+1/0) 3.85 eV, (0/−1) 0.65 eV and (−1/−2) 0.35 eV below HSE06's conduction-band bottom.", "At a charge of +2, its nearest B (at first 1.37 Å away) moves about 0.3 Å outwards. At a charge of +1, with one unpaired electron and 64% of the atoms' spin on one B and one O, its nearest B (at first 1.37 Å away) moves about 0.05 Å outwards. At a charge of 0, its nearest B (at first 1.37 Å away) moves about 0.1 Å inwards. At a charge of −1, with one unpaired electron and 39% of the atoms' spin on one B, its nearest B (at first 1.37 Å away) moves about 0.2 Å inwards. At a charge of −2, its nearest B (at first 1.37 Å away) moves about 0.1 Å inwards.", "At a charge of +2, DD-RSH-CAM leaves a force of 1.2 eV/Å, net of any in the perfect cell, on an atom, so that state might gain up to some tenths of an eV by relaxing.", "In the study in r²SCAN, the last electron at a charge of −1 and −2 is bound hardly more deeply, if at all, than one that traps itself in the perfect crystal, which gains 1.02 eV with its self-interaction avoided. So it may belong or pass to the host, and those charges may not be stable. In our tests on nine oxides of Zn, Cd or main-group metals, DD-RSH-CAM's gap was always wider than the measured one, by 0.7 eV on average. So this gap may be too wide, and levels may lie nearer one edge or both than is given."]}, "run_times": {"this_property": ["Our DFT code, r²SCAN DFPT permittivity and Born charges with their ground state (28 atoms, 48 k-points, further k-points of its own for the field's response): 13 s on 16 vCPUs (AMD EPYC).", "Our DFT code, RPA@r²SCAN dielectric matrix at one q-point with its ground state (28 atoms, 3 k-points, 1,003 empty bands, 150 eV screening cutoff): 17 s on 16 vCPUs (AMD EPYC).", "Our DFT code, DD-RSH-CAM single point (28 atoms, 20 k-points): 40 s on 16 vCPUs (AMD EPYC).", "Our DFT code, r²SCAN single point (28 atoms, 48 k-points): 10 s on 4 vCPUs (AMD EPYC).", "Our DFT code, HSE06 single point (28 atoms, 20 k-points): 38 s on 16 vCPUs (AMD EPYC).", "Our DFT code, r²SCAN single point with band energies (28 atoms, 108 k-points, bands at 4 k-points): 7 s on 16 vCPUs (AMD EPYC).", "Our DFT code, r²SCAN DFPT Γ-point phonons, permittivity and Born charges with their ground state (28 atoms, 48 k-points, further k-points of its own for the field's response): 37 s on 16 vCPUs (AMD EPYC).", "pydefect, finite-size charge corrections, 18 runs: 2 to 3 s each on 4 vCPUs, summing to 37 s.", "Its runs, timed or not, include those on the perfect crystal, and the semilocal search for the defect's structures."]}}